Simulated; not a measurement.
{"series": "dissociative adsorption, as the site changes (reaction: SiH₄(g) → SiH₃* + H*; crystal: 4H-SiC; face: (0001) with bilayer steps; cover of the other sites: H)", "what_changes": "the site", "about": "These values are gathered from the members' own records, and the series may have further members that aren't given here. A pair of members is compared in the methods that have both. The methods disagree on it if two put it in opposite orders, each by more than any stated margin, and it's otherwise too close to tell if one is within that margin. Signs are counted likewise. A percentage is null where the mean size is within the margin. Agreement between methods doesn't show that they're right.", "quantities": [{"quantity": "the barrier from the lowest earlier minimum on the surface to the saddle, in eV", "methods_and_checks": ["Plane-wave PAW DFT on slabs in the DFT code, with no zero-point terms. A learned potential proposed the structures, r²SCAN+rVV10 converged them, and any other method is a single point on those. This sort of step missed our check against measurements. Against 3 measured activation energies of hydrides' and HCl's sticking on Si(001) and Ge(001), with zero-point terms added and the lowest of our mechanisms for each, r²SCAN+rVV10 was off by 0.33 eV on average (98% of their mean size), and too low in each. On the same structures the error was 0.26 eV (77%) in HSE06-D3(BJ), 0.21 eV (62%) in rev-vdW-DF2, 0.19 eV (57%) in RPBE. An apparent activation energy of sticking is only a rough measure of the saddle's energy from the gas. RPBE has no dispersion term, so can put a state that dispersion binds, as it does a large adsorbed molecule, far too high. The methods' agreement is therefore also counted without it."], "members": [{"member": "at an atom of a step's edge and a top atom bonded to it (bare C and bare Si)", "note": "Its reaction energy is for the product in which SiH₃ goes to the Si atom and H to the C atom, and its other values are for a path on which SiH₃ goes to the C atom and H to the Si atom.", "r²SCAN+rVV10": 0.17, "HSE06-D3(BJ)": 0.09, "rev-vdW-DF2": 0.19, "RPBE": 0.27, "ωB97M-V": 0.18}, {"member": "at an atom of a step's edge and the lower terrace's nearest (bare C and bare Si)", "r²SCAN+rVV10": 0.14, "HSE06-D3(BJ)": 0.11, "rev-vdW-DF2": 0.12, "RPBE": 0.33}, {"member": "at two neighbouring atoms of a step's edge (bare C and bare C)", "note": "Only a part of the step has a saddle."}], "agreement": {"margin": 0.03, "all methods but RPBE": {"on_each_member's_sign": {"agree": 2, "disagree": 0}, "on_each_pair's_order": {"agree": 0, "disagree": 0, "too_close_to_tell": 1}}, "all methods": {"on_each_member's_sign": {"agree": 2, "disagree": 0}, "on_each_pair's_order": {"agree": 0, "disagree": 1}}, "HSE06-D3(BJ) against r²SCAN+rVV10": {"on_each_member's_sign": {"agree": 2, "disagree": 0}, "on_each_pair's_order": {"agree": 0, "disagree": 0, "too_close_to_tell": 1}, "mean_difference": -0.055, "mean_absolute_difference_as_percent_of_the_mean_size": 35.5, "mean_absolute_difference_in_changes_between_members_as_percent_of_their_mean_size": null}, "rev-vdW-DF2 against r²SCAN+rVV10": {"on_each_member's_sign": {"agree": 2, "disagree": 0}, "on_each_pair's_order": {"agree": 0, "disagree": 0, "too_close_to_tell": 1}, "mean_difference": 0.0, "mean_absolute_difference_as_percent_of_the_mean_size": 12.9, "mean_absolute_difference_in_changes_between_members_as_percent_of_their_mean_size": null}, "RPBE against r²SCAN+rVV10": {"on_each_member's_sign": {"agree": 2, "disagree": 0}, "on_each_pair's_order": {"agree": 0, "disagree": 0, "too_close_to_tell": 1}, "mean_difference": 0.145, "mean_absolute_difference_as_percent_of_the_mean_size": 93.5, "mean_absolute_difference_in_changes_between_members_as_percent_of_their_mean_size": null}}}, {"quantity": "the largest rise on the whole way from the reactants to the products, any desorption included, in eV", "methods_and_checks": ["Plane-wave PAW DFT on slabs in the DFT code, with no zero-point terms. A learned potential proposed the structures, r²SCAN+rVV10 converged them, and any other method is a single point on those. This sort of step missed our check against measurements. Against 3 measured activation energies of hydrides' and HCl's sticking on Si(001) and Ge(001), with zero-point terms added and the lowest of our mechanisms for each, r²SCAN+rVV10 was off by 0.33 eV on average (98% of their mean size), and too low in each. On the same structures the error was 0.26 eV (77%) in HSE06-D3(BJ), 0.21 eV (62%) in rev-vdW-DF2, 0.19 eV (57%) in RPBE. An apparent activation energy of sticking is only a rough measure of the saddle's energy from the gas. RPBE has no dispersion term, so can put a state that dispersion binds, as it does a large adsorbed molecule, far too high. The methods' agreement is therefore also counted without it."], "members": [{"member": "at an atom of a step's edge and a top atom bonded to it (bare C and bare Si)", "note": "Its reaction energy is for the product in which SiH₃ goes to the Si atom and H to the C atom, and its other values are for a path on which SiH₃ goes to the C atom and H to the Si atom.", "r²SCAN+rVV10": 0.17, "HSE06-D3(BJ)": 0.09, "rev-vdW-DF2": 0.19, "RPBE": 0.27, "ωB97M-V": 0.18}, {"member": "at an atom of a step's edge and the lower terrace's nearest (bare C and bare Si)", "r²SCAN+rVV10": 0.14, "HSE06-D3(BJ)": 0.11, "rev-vdW-DF2": 0.12, "RPBE": 0.47}, {"member": "at two neighbouring atoms of a step's edge (bare C and bare C)", "note": "Its own record lists a doubt. The program warned of one of its states in rev-vdW-DF2 and RPBE.", "r²SCAN+rVV10": 0.23, "HSE06-D3(BJ)": 0.17, "rev-vdW-DF2": 0.17, "RPBE": 0.47}], "agreement": {"margin": 0.03, "all methods but RPBE": {"on_each_member's_sign": {"agree": 3, "disagree": 0}, "on_each_pair's_order": {"agree": 1, "disagree": 0, "too_close_to_tell": 2}}, "all methods": {"on_each_member's_sign": {"agree": 3, "disagree": 0}, "on_each_pair's_order": {"agree": 0, "disagree": 1, "too_close_to_tell": 2}}, "HSE06-D3(BJ) against r²SCAN+rVV10": {"on_each_member's_sign": {"agree": 3, "disagree": 0}, "on_each_pair's_order": {"agree": 2, "disagree": 0, "too_close_to_tell": 1}, "mean_difference": -0.0567, "mean_absolute_difference_as_percent_of_the_mean_size": 31.5, "mean_absolute_difference_in_changes_between_members_as_percent_of_their_mean_size": 55.6}, "rev-vdW-DF2 against r²SCAN+rVV10": {"on_each_member's_sign": {"agree": 3, "disagree": 0}, "on_each_pair's_order": {"agree": 1, "disagree": 0, "too_close_to_tell": 2}, "mean_difference": -0.02, "mean_absolute_difference_as_percent_of_the_mean_size": 18.5, "mean_absolute_difference_in_changes_between_members_as_percent_of_their_mean_size": 88.9}, "RPBE against r²SCAN+rVV10": {"on_each_member's_sign": {"agree": 3, "disagree": 0}, "on_each_pair's_order": {"agree": 1, "disagree": 0, "too_close_to_tell": 2}, "mean_difference": 0.223, "mean_absolute_difference_as_percent_of_the_mean_size": 124.1, "mean_absolute_difference_in_changes_between_members_as_percent_of_their_mean_size": 255.6}}}, {"quantity": "the saddle's energy from the gas, in eV", "methods_and_checks": ["Plane-wave PAW DFT on slabs in the DFT code, with no zero-point terms. A learned potential proposed the structures, r²SCAN+rVV10 converged them, and any other method is a single point on those. This sort of step missed our check against measurements. Against 3 measured activation energies of hydrides' and HCl's sticking on Si(001) and Ge(001), with zero-point terms added and the lowest of our mechanisms for each, r²SCAN+rVV10 was off by 0.33 eV on average (98% of their mean size), and too low in each. On the same structures the error was 0.26 eV (77%) in HSE06-D3(BJ), 0.21 eV (62%) in rev-vdW-DF2, 0.19 eV (57%) in RPBE. An apparent activation energy of sticking is only a rough measure of the saddle's energy from the gas. RPBE has no dispersion term, so can put a state that dispersion binds, as it does a large adsorbed molecule, far too high. The methods' agreement is therefore also counted without it."], "members": [{"member": "at an atom of a step's edge and a top atom bonded to it (bare C and bare Si)", "note": "Its reaction energy is for the product in which SiH₃ goes to the Si atom and H to the C atom, and its other values are for a path on which SiH₃ goes to the C atom and H to the Si atom.", "r²SCAN+rVV10": -0.29, "HSE06-D3(BJ)": -0.47, "rev-vdW-DF2": -0.22, "RPBE": 0.28, "ωB97M-V": -0.31}, {"member": "at an atom of a step's edge and the lower terrace's nearest (bare C and bare Si)", "r²SCAN+rVV10": -0.07, "HSE06-D3(BJ)": -0.22, "rev-vdW-DF2": -0.11, "RPBE": 0.47}, {"member": "at two neighbouring atoms of a step's edge (bare C and bare C)", "note": "Only a part of the step has a saddle."}], "agreement": {"margin": 0.03, "all methods but RPBE": {"on_each_member's_sign": {"agree": 2, "disagree": 0}, "on_each_pair's_order": {"agree": 1, "disagree": 0}}, "all methods": {"on_each_member's_sign": {"agree": 0, "disagree": 2}, "on_each_pair's_order": {"agree": 1, "disagree": 0}}, "HSE06-D3(BJ) against r²SCAN+rVV10": {"on_each_member's_sign": {"agree": 2, "disagree": 0}, "on_each_pair's_order": {"agree": 1, "disagree": 0}, "mean_difference": -0.165, "mean_absolute_difference_as_percent_of_the_mean_size": 91.7, "mean_absolute_difference_in_changes_between_members_as_percent_of_their_mean_size": 13.6}, "rev-vdW-DF2 against r²SCAN+rVV10": {"on_each_member's_sign": {"agree": 2, "disagree": 0}, "on_each_pair's_order": {"agree": 1, "disagree": 0}, "mean_difference": 0.015, "mean_absolute_difference_as_percent_of_the_mean_size": 30.6, "mean_absolute_difference_in_changes_between_members_as_percent_of_their_mean_size": 50.0}, "RPBE against r²SCAN+rVV10": {"on_each_member's_sign": {"agree": 0, "disagree": 2}, "on_each_pair's_order": {"agree": 1, "disagree": 0}, "mean_difference": 0.555, "mean_absolute_difference_as_percent_of_the_mean_size": 308.3, "mean_absolute_difference_in_changes_between_members_as_percent_of_their_mean_size": 13.6}}}, {"quantity": "the adsorption energy, in eV", "methods_and_checks": ["Plane-wave PAW DFT on slabs in the DFT code, with no zero-point terms. A learned potential proposed the structures, r²SCAN+rVV10 converged them, and any other method is a single point on those. This sort of step missed our check against measurements. Against 3 measured activation energies of hydrides' and HCl's sticking on Si(001) and Ge(001), with zero-point terms added and the lowest of our mechanisms for each, r²SCAN+rVV10 was off by 0.33 eV on average (98% of their mean size), and too low in each. On the same structures the error was 0.26 eV (77%) in HSE06-D3(BJ), 0.21 eV (62%) in rev-vdW-DF2, 0.19 eV (57%) in RPBE. An apparent activation energy of sticking is only a rough measure of the saddle's energy from the gas. RPBE has no dispersion term, so can put a state that dispersion binds, as it does a large adsorbed molecule, far too high. The methods' agreement is therefore also counted without it."], "members": [{"member": "at an atom of a step's edge and a top atom bonded to it (bare C and bare Si)", "note": "Its reaction energy is for the product in which SiH₃ goes to the Si atom and H to the C atom, and its other values are for a path on which SiH₃ goes to the C atom and H to the Si atom.", "r²SCAN+rVV10": -0.47, "HSE06-D3(BJ)": -0.57, "rev-vdW-DF2": -0.42, "RPBE": 0.01, "ωB97M-V": -0.49}, {"member": "at an atom of a step's edge and the lower terrace's nearest (bare C and bare Si)", "r²SCAN+rVV10": -0.21, "HSE06-D3(BJ)": -0.33, "rev-vdW-DF2": -0.23, "RPBE": 0.13}, {"member": "at two neighbouring atoms of a step's edge (bare C and bare C)", "note": "Its own record lists a doubt.", "r²SCAN+rVV10": -0.21, "HSE06-D3(BJ)": -0.31, "rev-vdW-DF2": -0.22, "RPBE": 0.11}], "agreement": {"margin": 0.03, "all methods but RPBE": {"on_each_member's_sign": {"agree": 3, "disagree": 0}, "on_each_pair's_order": {"agree": 2, "disagree": 0, "too_close_to_tell": 1}}, "all methods": {"on_each_member's_sign": {"agree": 0, "disagree": 2, "too_close_to_tell": 1}, "on_each_pair's_order": {"agree": 2, "disagree": 0, "too_close_to_tell": 1}}, "HSE06-D3(BJ) against r²SCAN+rVV10": {"on_each_member's_sign": {"agree": 3, "disagree": 0}, "on_each_pair's_order": {"agree": 2, "disagree": 0, "too_close_to_tell": 1}, "mean_difference": -0.107, "mean_absolute_difference_as_percent_of_the_mean_size": 36.0, "mean_absolute_difference_in_changes_between_members_as_percent_of_their_mean_size": 7.7}, "rev-vdW-DF2 against r²SCAN+rVV10": {"on_each_member's_sign": {"agree": 3, "disagree": 0}, "on_each_pair's_order": {"agree": 2, "disagree": 0, "too_close_to_tell": 1}, "mean_difference": 0.00667, "mean_absolute_difference_as_percent_of_the_mean_size": 9.0, "mean_absolute_difference_in_changes_between_members_as_percent_of_their_mean_size": 26.9}, "RPBE against r²SCAN+rVV10": {"on_each_member's_sign": {"agree": 0, "disagree": 2, "too_close_to_tell": 1}, "on_each_pair's_order": {"agree": 2, "disagree": 0, "too_close_to_tell": 1}, "mean_difference": 0.38, "mean_absolute_difference_as_percent_of_the_mean_size": 128.1, "mean_absolute_difference_in_changes_between_members_as_percent_of_their_mean_size": 61.5}}}, {"quantity": "the reaction energy, in eV", "methods_and_checks": ["Plane-wave PAW DFT on slabs in the DFT code, with no zero-point terms. A learned potential proposed the structures, r²SCAN+rVV10 converged them, and any other method is a single point on those. This sort of step missed our check against measurements. Against 3 measured activation energies of hydrides' and HCl's sticking on Si(001) and Ge(001), with zero-point terms added and the lowest of our mechanisms for each, r²SCAN+rVV10 was off by 0.33 eV on average (98% of their mean size), and too low in each. On the same structures the error was 0.26 eV (77%) in HSE06-D3(BJ), 0.21 eV (62%) in rev-vdW-DF2, 0.19 eV (57%) in RPBE. An apparent activation energy of sticking is only a rough measure of the saddle's energy from the gas. RPBE has no dispersion term, so can put a state that dispersion binds, as it does a large adsorbed molecule, far too high. The methods' agreement is therefore also counted without it."], "members": [{"member": "at an atom of a step's edge and a top atom bonded to it (bare C and bare Si)", "note": "Its reaction energy is for the product in which SiH₃ goes to the Si atom and H to the C atom, and its other values are for a path on which SiH₃ goes to the C atom and H to the Si atom.", "r²SCAN+rVV10": -2.89, "HSE06-D3(BJ)": -3.1, "rev-vdW-DF2": -2.75, "RPBE": -2.28, "ωB97M-V": -2.94}, {"member": "at an atom of a step's edge and the lower terrace's nearest (bare C and bare Si)", "r²SCAN+rVV10": -3.27, "HSE06-D3(BJ)": -3.68, "rev-vdW-DF2": -3.24, "RPBE": -2.48}, {"member": "at two neighbouring atoms of a step's edge (bare C and bare C)", "note": "Its own record lists a doubt.", "r²SCAN+rVV10": -3.78, "HSE06-D3(BJ)": -4.21, "rev-vdW-DF2": -3.86, "RPBE": -3.08}], "agreement": {"margin": 0.03, "all methods but RPBE": {"on_each_member's_sign": {"agree": 3, "disagree": 0}, "on_each_pair's_order": {"agree": 3, "disagree": 0}}, "all methods": {"on_each_member's_sign": {"agree": 3, "disagree": 0}, "on_each_pair's_order": {"agree": 3, "disagree": 0}}, "HSE06-D3(BJ) against r²SCAN+rVV10": {"on_each_member's_sign": {"agree": 3, "disagree": 0}, "on_each_pair's_order": {"agree": 3, "disagree": 0}, "mean_difference": -0.35, "mean_absolute_difference_as_percent_of_the_mean_size": 10.6, "mean_absolute_difference_in_changes_between_members_as_percent_of_their_mean_size": 24.7}, "rev-vdW-DF2 against r²SCAN+rVV10": {"on_each_member's_sign": {"agree": 3, "disagree": 0}, "on_each_pair's_order": {"agree": 3, "disagree": 0}, "mean_difference": 0.03, "mean_absolute_difference_as_percent_of_the_mean_size": 2.5, "mean_absolute_difference_in_changes_between_members_as_percent_of_their_mean_size": 24.7}, "RPBE against r²SCAN+rVV10": {"on_each_member's_sign": {"agree": 3, "disagree": 0}, "on_each_pair's_order": {"agree": 3, "disagree": 0}, "mean_difference": 0.7, "mean_absolute_difference_as_percent_of_the_mean_size": 21.1, "mean_absolute_difference_in_changes_between_members_as_percent_of_their_mean_size": 20.2}}}]}